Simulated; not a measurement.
{"formula": "Ca3Mg7Cu2", "space_group": "R-3m", "property": "Bader charges", "method": {"name": "r²SCAN, with Bader's analysis of the density", "program": "our DFT code", "known_error": "In our tests on over 100 crystals, our DFT code's and VASP's mean charges of an element differed by 0.01 e in the median, and by about 0.3 e at most, in perchlorates, where our DFT code's match a calculation with all the electrons."}, "notes": ["Sites are numbered by element in the order of the structure's list, and are given only where an element's atoms differ by 0.05 e or more.", "A Bader charge is not an oxidation state: in a salt it's usually smaller, and in an alloy it also counts how the atoms share the space.", "Our own script averages the atoms' charges, and gives any maximum of the density on a bond between two like atoms of a non-metal or metalloid to those atoms.", "Electrons between the atoms, as in an electride, count as an atom's unless the density has a maximum there."], "values": {"mean_charges_e": {"Ca": 1.28, "Mg": 0.4, "Cu": -3.33}, "charges_of_unlike_sites_e": {"Ca1": 1.36, "Ca2": 1.24, "Mg1": -0.94, "Mg2": 0.62}, "mean_basin_volumes_Å3": {"Ca": 17.9, "Mg": 20.8, "Cu": 48.7}}, "structure": {"cell": {"a": 6.12, "c": 27.436}, "sites": [["Ca", "3a", 0, 0, 0], ["Ca", "6c", 0, 0, 0.1444], ["Mg", "3b", 0, 0, 0.5], ["Mg", "18h", 0.1662, 0.8338, 0.2607], ["Cu", "6c", 0, 0, 0.3333]], "relaxed_in": "r²SCAN", "starting_structure": "a calculated one from the Alexandria database"}, "ground_state": {"method": "r²SCAN", "program": "our DFT code", "energy_above_hull_meV_per_atom": 58, "magnetic_order": "none"}, "run_times": {"this_property": ["Our DFT code, r²SCAN single point with Bader charges (12 atoms, 320 k-points): 25 s on 4 vCPUs (AMD EPYC)."]}}